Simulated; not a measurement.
{"formula": "Cu2CdGeTe2Se2", "space_group": "C2", "property": "point defect", "of": {"defect": "N on Te's site"}, "method": {"name": "HSE06 supercell at one k-point, with the atoms held where r²SCAN+rVV10 left them after a search in PBEsol, and corrected for its size", "program": "VASP 6.6.1, with our DFT code for the band gap and the permittivities, and pydefect 0.10.1 for the correction"}, "notes": ["Charges from +1 to −1 were calculated, in a supercell of 48 atoms whose images lie 11.0 Å apart. There, at one mean-value k-point, away from Γ, VASP relaxed eight defect structures with PBEsol, and then, with r²SCAN+rVV10, the best at each charge that the defect held. A relaxation stops, often at its first step in the second functional, once it is predicted to gain under 4 meV more in the first or 8 meV in the second, and that gain is counted. One that runs out of steps may have up to 50 meV left. The size correction (after Kumagai and Oba) uses a static permittivity of 12.5 to 13.6 by axis, from our DFT code's perturbation theory with r²SCAN. That functional gives this crystal a direct gap of only 0.20 eV, so the permittivity is a rough one, from a coarse k-mesh that avoids the points of high symmetry.", "Only the nearest neighbours are listed, so longer bonds may be left out.", "A shallow level's depth isn't the hybrid's own, since the model takes its mass and permittivity from the study in r²SCAN.", "The remaining notes are on the crystal's structure and ground state.", "The ground state's two gaps alone don't show whether spin–orbit coupling has inverted the bands.", "r²SCAN+rVV10 puts Cu's and Ag's filled d levels too high, so such a compound's gap is typically 0.6 to 1.1 eV too narrow, and can close."], "caution": "Some of these results are doubtful; see the notes after them.", "values": {"host_band_gap_eV": 0.79, "stable_charges": [0, -1], "transition_levels": [{"charges": "0/-1", "above_valence_band_eV": 0.04, "below_conduction_band_eV": 0.75, "kind": "shallow acceptor"}]}, "structure": {"cell": {"a": 12.835, "b": 5.953, "c": 5.943, "beta": 116.65}, "sites": [["Cu", "4c", 0.2498, 0, 0.2764], ["Cd", "2a", 0, 0.4912, 0], ["Ge", "2b", 0, 0.0285, 0.5], ["Te", "4c", 0.1401, 0.7749, 0.8708], ["Se", "4c", 0.1336, 0.2421, 0.3976]], "relaxed_in": "r²SCAN+rVV10", "starting_structure": "a calculated one from the Open Quantum Materials Database"}, "ground_state": {"method": "r²SCAN+rVV10", "program": "our DFT code", "energy_above_hull_meV_per_atom": 21, "magnetic_order": "none"}, "notes_on_the_results": {"notes": ["VASP then ran HSE06 on two of the defect's structures and on the perfect cell, with the atoms held. Those are the states that were stable in r²SCAN or might become so, and the hybrid hasn't tested any other charge. The valence-band top is the perfect cell's highest level, moved by r²SCAN's step from its k-point to the true top, and the gap of 0.8 eV is HSE06's by our DFT code. These values leave out spin–orbit coupling, which narrows the ground state's gap by 0.07 eV.", "As the Fermi level rises through the gap, the defect's charge goes from 0 to −1. (0/−1) is shallow: no deeper state of its hole was found, and a hydrogen-like model with a calculated band mass of 0.49 free-electron masses binds it by roughly 0.038 eV. No positive state was found to be stable in the gap.", "Counting from the valence-band top, the study from r²SCAN+rVV10's energies, in the same gap, has (0/−1) shallow, about 0.038 eV from the valence-band top by a hydrogen-like model.", "At a charge of −1, it has 1 Ge at 1.86 Å, 2 Cu at 1.95 Å and 1 Cd at 2.27 Å, where Te had 2 Cu at 2.56 Å, 1 Ge at 2.61 Å and 1 Cd at 2.81 Å, and lies 0.3 Å off the site, and 2 Cu atoms have moved 0.7 to 0.8 Å towards the defect's site.", "In HSE06 some of the charge is in a band at a charge of 0, so that state is left out.", "These further numbers aren't settled. A state at a charge of 0 isn't counted, since some of the charge is in a band. If it is counted, then by HSE06's own states, at 0 and −1, (0/−1) lies 0.01 eV above the valence-band top. The energy of so spread a hole depends on the cell. At its one k-point, the perfect crystal's highest filled level lies 0.21 eV below the valence-band top, and the hole gains up to 0.11 eV by exchange with itself."], "on_the_method": {"known_error": "Only two deep acceptors' levels were checked, which were 0.06 and 0.13 eV deeper than measured."}}, "run_times": {"this_property": ["Our DFT code, r²SCAN single point, 2 runs (8 atoms): 12 s (48 k-points) and 20 s (200 k-points) on 4 vCPUs (AMD EPYC).", "Our DFT code, r²SCAN single point with band energies (8 atoms, 135 k-points, bands at 179 k-points): 12 s on 16 vCPUs (Intel Xeon).", "Our DFT code, r²SCAN single point with band energies (8 atoms, 135 k-points, bands at 5 k-points): 14 s on 4 vCPUs (AMD EPYC).", "Our DFT code, HSE06 single point with band energies, 2 runs (8 atoms, 75 k-points): 2.1 min (bands at 1 k-point) and 2.5 min (bands at 5 k-points) on 16 vCPUs (AMD EPYC).", "Our DFT code, HSE06 single point (8 atoms, 75 k-points): 99 s on 16 vCPUs (AMD EPYC).", "Our DFT code, r²SCAN single point with band energies (8 atoms, 5×5×5 k-mesh, bands at 4 k-points): 20 s on 4 vCPUs (AMD EPYC).", "Our DFT code, r²SCAN DFPT permittivity and Born charges with their ground state (8 atoms, 42 k-points): 3.2 min on 16 vCPUs (AMD EPYC).", "Our DFT code, r²SCAN DFPT Γ-point phonons with their ground state (8 atoms, 42 k-points): 15 min on 16 vCPUs (AMD EPYC).", "pydefect, finite-size charge corrections, 8 runs: 1 to 3 s each on 4 vCPUs (AMD EPYC), summing to 17 s.", "Its runs, timed or not, include those on the perfect crystal, and the semilocal search for the defect's structures."]}}